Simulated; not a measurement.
{"formula": "Tl2Ti(BO3)2", "space_group": "R-3m", "property": "relaxed structure and formation energy", "method": {"name": "r²SCAN+rVV10", "program": "our DFT code", "known_error": "On layered crystals in our tests, it missed measured formation enthalpies by 0.08 eV per atom and volumes by 1.9% on average. Its competing phases and elements may have used any of our builds. Put on one zero, their energies agreed within 0.13 meV per atom in nine of ten, but about one magnetic run in fifty ended in another state."}, "notes": ["A learned potential took the relaxation's first steps, and DFT finished it. No distortion of lower symmetry was looked for, except any that an order of spins or orbitals brings, so the crystal may be unstable against one.", "The values with spin–orbit coupling rest on a further run, with no atom moved. All the others leave it out. In our tests on six compounds, our DFT code and VASP differed by 0.01 eV per atom on average in the coupling's effect on the formation energy.", "The hull is built from a list of measured and predicted phases of these elements, in the same method. Most of those were relaxed by a learned potential and then loosely by DFT, which in a few left the potential's cell as it was.", "In our tests the cohesive energies of 22 transition metals missed by 0.4 eV per atom on average, and a compound carries its elements' errors in proportion.", "Without spin–orbit coupling, which lowers free atoms of Tl, Pb, Bi and Po, the cohesive energy is too high.", "Our list of phases has no other structure of this formula, so none was compared.", "The gap in r²SCAN+rVV10 is typically 20 to 30% too narrow, by our tests."], "structure": {"cell": {"a": 5.122, "c": 19.094}, "sites": [["Tl", "6c", 0, 0, 0.2126], ["Ti", "3a", 0, 0, 0], ["B", "6c", 0, 0, 0.3911], ["O", "18h", 0.1547, 0.8453, 0.6069]], "relaxed_in": "r²SCAN+rVV10", "before_relaxation": {"source": "a calculated one, made by putting other elements into a structure from the Materials Project or the Crystallography Open Database and relaxing it with the learned potential PET-OMat", "space_group": "R-3m", "cell": {"a": 5.167, "c": 20.78}, "sites": [["Tl", "6c", 0, 0, 0.2191], ["Ti", "3a", 0, 0, 0], ["B", "6c", 0, 0, 0.3869], ["O", "18h", 0.1544, 0.8456, 0.6111]]}}, "values": {"formation_energy_eV_per_atom": -2.355, "energy_above_hull_meV_per_atom": 13, "cohesive_energy_eV_per_atom": 5.93, "band_gap_eV": 2.59, "gap_is_direct": true, "least_direct_gap_eV": 2.59, "density_g_per_cm3": 6.59, "volume_Å3_per_atom": 13.15, "magnetic_order": "none", "formation_energy_with_spin_orbit_eV_per_atom": -2.323, "band_gap_with_spin_orbit_eV": 2.6, "least_direct_gap_with_spin_orbit_eV": 2.6, "dimensions_of_bonding": 3, "is_polar": false, "nearest_neighbours_Å": {"B–O": 1.37, "Ti–O": 1.95, "Tl–O": 2.81}, "neighbours": {"Tl": "9 O (6 at 2.81 and 3 at 3.32 Å) and 3 Tl at 3.44 Å [3 more O at 3.71 Å]", "Ti": "6 O at 1.95 Å [TiO₆ octahedron]", "B": "3 O at 1.37 Å", "O": "1 B at 1.37 Å, 1 Ti at 1.95 Å (B–O–Ti 143°) and 3 Tl (2 at 2.81 and 1 at 3.32 Å)"}, "shortest_distances_of_other_pairs_Å": {"Tl–B": 3.19, "Tl–Ti": 3.75}, "lowest_mixture_of_other_formulas": [{"formula": "Tl2B4O7", "space_group": "P-1", "share_of_atoms": 0.394, "formation_energy_eV_per_atom": -2.255, "structure_is_from": "the Materials Project"}, {"formula": "Tl2Ti3O7", "space_group": "P2_1/m", "share_of_atoms": 0.364, "formation_energy_eV_per_atom": -2.748, "structure_is_by_analogy": true}, {"formula": "TlBO2", "space_group": "P4_1", "share_of_atoms": 0.242, "formation_energy_eV_per_atom": -1.983, "structure_is_from": "the Materials Project"}], "energy_above_that_mixture_meV_per_atom": 13}, "notes_on_the_results": {"notes": ["Through its 9 O, Tl shares faces with 3 Tl and 1 Ti, edges with 3 Ti and 3 B, and corners with 6 Tl and 3 B. Through its 6 O, Ti shares faces with 2 Tl, edges with 6 Tl, and corners with 6 B. Through its 3 O, B shares edges with 3 Tl, and corners with 3 Tl and 3 Ti.", "The crystal's strongest bonds, judged by their lengths, formed layers before its relaxation, and now form a three-dimensional network. A bond that joins them, Tl–Tl, has shortened from 3.69 to 3.44 Å.", "The formation energy is relative to hcp Tl, ω-Ti (lower in r²SCAN+rVV10 than its usual form), α-rhombohedral B and O₂ molecules.", "No moments survive from a start with parallel spins.", "The band gap is direct, at Γ."]}, "run_times": {"relaxation_and_ground_state": ["Our DFT code, r²SCAN+rVV10 single point, 2 runs (11 atoms): 6 s (49 k-points) and 7 s (108 k-points, spin-polarised) on 4 vCPUs.", "Our DFT code, r²SCAN+rVV10 relaxation (11 atoms, 108 k-points, 8 steps): 9 s on 4 vCPUs (AMD EPYC).", "Our DFT code, r²SCAN+rVV10 relaxation (11 atoms, 320 k-points, 2 steps): 7 s on 16 vCPUs (Intel Xeon).", "Our DFT code, r²SCAN+rVV10 single point with band energies, 2 runs (11 atoms, 108 k-points): 4 s (bands at 13 k-points) and 11 s (bands at 60 k-points) on 4 vCPUs.", "Our DFT code, r²SCAN+rVV10+SOC single point with band energies (11 atoms, 49 k-points, bands at 6 k-points): 6 s on 4 vCPUs (AMD EPYC).", "Together these used 4.7 vCPU-minutes."]}}